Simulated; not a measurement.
{"formula": "ZrCo2", "space_group": "P6_3/mmc", "property": "magnetocrystalline anisotropy and orbital moments", "method": {"name": "r²SCAN with spin–orbit coupling, in the projected form, by second variation, summed by tetrahedra, without the spins' canting", "program": "dft", "known_error": "On 20 ferromagnetic metals in our tests, given their measured structures and orders, it had the measured easy direction for 16 and the anisotropy constant within a factor of two for 10, but another order can reverse its sign. r²SCAN has no unique form for spins that can tilt. On 60 random magnets with small cells, in the DFT code but with smearing, older PAW data and coarser k-meshes, the spin–orbit part in its multicollinear form, which we trust less, differed from the projected form's by a median of 21%, and had the other sign for 6."}, "notes": ["The anisotropy is for 0 K, and includes the dipolar energy. We haven't tested the orbital moments against measurements.", "An element's sites are numbered as they come in the structure.", "The remaining notes are on the crystal's structure and ground state.", "r²SCAN puts the magnetic metals Cr, Fe and Co too low in energy beside many of their compounds, so one that has been made can seem unstable, most of all where that element is among its competing phases.", "r²SCAN can give a metal moments that are too large, or that the real one lacks, and can choose the wrong order."], "caution": "The crystal's structure or ground state is in some doubt; see the notes after the results.", "structure": {"cell": {"a": 4.898, "c": 8.076}, "sites": [["Zr", "4f", "1/3", "2/3", 0.0621], ["Co", "2a", 0, 0, 0], ["Co", "6h", 0.8321, 0.6642, 0.25]], "relaxed_in": "r²SCAN", "starting_structure": "a calculated one from the Alexandria database"}, "values": {"anisotropy_constant_MJ_per_m3": -1.68, "anisotropy_energy_meV_per_magnetic_atom": -0.22, "easy_plane_at_right_angles_to": "c", "direction_is_clear_of_the_k_point_error": true, "field_that_turns_it_out_of_the_plane_T": 6.5, "spin_magnetisation_T": 0.65, "orbital_moments_μB": {"spins along c": {"Zr": -0.023, "Co1": 0.104, "Co2": 0.076}, "spins along a": {"Zr": -0.022, "Co1": 0.09, "Co2": 0.095}}}, "ground_state": {"method": "r²SCAN", "program": "dft", "energy_above_hull_meV_per_atom": 46, "magnetic_order": "ferromagnetic"}, "notes_on_the_results": {"notes": ["Spin–orbit coupling is added to the collinear state by second variation. In r²SCAN the spin moments within atomic spheres are Zr −0.36, Co1 1.64, Co2 1.56 μB. The magnetic atoms are taken to be those of Co1 and Co2.", "The spins lie in the plane at right angles to c. Along c they cost 0.221 meV per magnetic atom more, so K = −1.68 MJ/m³, to within about 0.12 from the k-points and how they are summed.", "In meV per magnetic atom, the energy along a less that along c is made of −0.190 from spin–orbit coupling in second variation with smearing, −0.032 from removing the smearing and +0.001 from the dipolar fields between the atoms (without a sample's shape). Half the change in each element's spin–orbit energy is Zr −0.030, Co −0.154. That splits what two elements cause together equally between them, and would add up to the first part if second order were exact.", "Orbital moments are means over a site's atoms, projected on orthogonalised (Löwdin) atomic orbitals, in second variation, and positive where parallel to the atom's spin.", "As a magnet it has no easy axis, and so no magnetic hardness.", "The dipolar part is summed over the spin density of the run without spin–orbit coupling. It leaves out each atom's field on itself, taking an atom to be all the points that lie nearest to it.", "In its projected form, r²SCAN sees the spin density only along the direction that is being tested, so a tilt of the spins away from that direction has no exchange field. Symmetry lets the spins cant when they lie along some of these directions. The projected form leaves out the energy of that canting, which can exceed the whole anisotropy, and reverse its sign.", "The finest k-mesh has 8,640 points. The directions' energies are summed on it by tetrahedra, which have no smearing but converge more slowly with the k-mesh. The density, the spin and orbital moments and the elements' shares have a Gaussian smearing of 0.1 eV. The PAW data and the cutoff, of 561 eV, are the defaults of the DFT code.", "The remaining notes are on the crystal's structure and ground state.", "Another structure of this formula, a measured one (COD 1532069) in space group Fd-3m, lies 12 meV per atom below the crystal."]}, "run_times": {"this_property": ["r²SCAN single point (12 atoms, 320 k-points, spin-polarised): 25 s on 4 vCPUs (Intel Xeon).", "NumPy and SciPy, dipolar sum over the spin density: 7 s on 4 vCPUs (Intel Xeon).", "r²SCAN single point with force-theorem magnetic anisotropy, continued from the converged state, 2 runs (12 atoms, 320 k-points, spin-polarised): 4.8 min (2,560-point k-mesh for the non-self-consistent bands) and 10 min (8,640-point k-mesh for the non-self-consistent bands) on 4 vCPUs (Intel Xeon).", "Together these used 61 vCPU-minutes."]}}